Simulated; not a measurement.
{"formula": "InGa4Bi", "space_group": "P6/mmm", "property": "electric field gradients and quadrupole couplings", "method": {"name": "r²SCAN", "program": "dft", "known_error": "In our tests on 74 crystals, 83 quadrupole couplings of various elements lay typically 10% from the measured ones, and within 25% four times in five, though small ones can be far off."}, "notes": ["The gradients are for atoms at rest. Vzz is the tensor's principal value of largest size. A coupling is the size of eQVzz/h, for the isotope's tabulated quadrupole moment Q (Stone, IAEA, INDC(NDS)-0833, 2021, and for Bi arXiv:2503.19488). The gradients are calculated with harder PAW data than usual, which can change the gradients at elements other than Bi by about a tenth.", "Spin–orbit coupling is left out, which can move the gradients at and beside In and Bi. In our tests it moved some heavy elements' by next to nothing, and Bi's in Bi₂Se₃ by over half."], "caution": "Some of these results are doubtful; see the notes after them.", "structure": {"cell": {"a": 4.332, "c": 8.519}, "sites": [["In", "1a", 0, 0, 0], ["Ga", "4h", "1/3", "2/3", 0.2448], ["Bi", "1b", 0, 0, 0.5]], "relaxed_in": "r²SCAN", "starting_structure": "a calculated one from the Alexandria database"}, "values": {"sites": {"In": {"Vzz_1e21_V_per_m2": 2.64, "asymmetry": 0.0, "isotope": "115In", "quadrupole_coupling_size_MHz": 49.3, "highest_NQR_line_MHz": 8.21}, "Ga": {"Vzz_1e21_V_per_m2": 9.4, "asymmetry": 0.0, "isotope": "69Ga", "quadrupole_coupling_size_MHz": 38.9, "highest_NQR_line_MHz": 19.4}, "Bi": {"Vzz_1e21_V_per_m2": 4.54, "asymmetry": 0.0, "Vzz_axis": "along c", "isotope": "209Bi", "quadrupole_coupling_size_MHz": 46.3, "highest_NQR_line_MHz": 7.72}}}, "ground_state": {"method": "r²SCAN", "program": "dft", "energy_above_hull_meV_per_atom": 168, "magnetic_order": "none"}, "notes_on_the_results": {"notes": ["At Bi, a coarser mesh of k-points changes the gradient by 17%.", "By Löwdin's projections, Bi's p orbital along the axis of Vzz holds 0.85 electrons, and the two across it 0.93 each on average. These counts move charge from anions to cations, so they compare only between sites with like neighbours, and to about 0.03 electron. In our tests an imbalance of under 0.2 electron followed the gradient poorly.", "At In and Ga, a coarser mesh of k-points may change the gradient by up to a quarter, or by 0.04 × 10²¹ V/m² where it is small.", "The remaining notes are on the crystal's structure and ground state.", "The crystal's relaxation moved far from the starting structure."]}, "run_times": {"this_property": ["r²SCAN single point with electric field gradients (6 atoms, 3,610 k-points, 800 eV cutoff): 38 s on 16 vCPUs (Intel Xeon).", "r²SCAN single point with electric field gradients (6 atoms, 1,800 k-points, 800 eV cutoff): 76 s on 4 vCPUs (Intel Xeon).", "r²SCAN single point (6 atoms, 864 k-points): 19 s on 4 vCPUs (Intel Xeon).", "Together these used 16 vCPU-minutes."]}}